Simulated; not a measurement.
{"formula": "YPtZnAl2", "space_group": "I4mm", "property": "orbital make-up of the electronic states", "method": {"name": "r²SCAN, with Löwdin's projections of the states", "program": "our DFT code", "known_error": "In our tests on 61 crystals, our DFT code and VASP agreed within 0.05 eV on a centre and 1 point on a share nine times in ten, but another choice of orbitals often changes a share by 10 to 60% of itself, and typically moves a centre by 0.1 eV, or by 0.3 for an early metal's d and 0.7 for a metal's p."}, "notes": ["Our DFT code projects the states on free atoms' orbitals, made orthogonal by Löwdin's method, and our own script averages over energy, so counts and shares are approximate.", "A shell's centre is the mean energy of the middle 80% of its filled states, over all its element's atoms, and its marks are the means around their 10% and 90% points. Its count includes its share of the bonds, so a formally empty shell has one too.", "In our tests against measurement (in arXiv:1505.05245 and arXiv:2007.11150), r²SCAN put the d states of Zn and Cd 1.6 to 3.2 eV too high.", "Energies are from the Fermi level, and states are counted down to −12 eV, or −17 for Y 4d, Zn 3d and Al 3p. A shell may have gaps between its marks, so its centre is a mean and needn't be a level. Weight in a distant band can pull a mark far out, and the centre too.", "Densities of states are of both spins, and are converged to about 5%, except beside narrow peaks and in dips. Those at the Fermi level are averaged over about 0.1 eV, so beside a steep edge they take in its tail.", "The rest of the states lies in shells that aren't named, such as most elements' outer s, or in no orbital, as between the atoms. Most metals' empty p shells aren't projected on, so their neighbours' counts and shares take in part of that weight.", "The d shell of Y is wide enough to take in part of the neighbours' states, so its weight in the filled states and at the Fermi level can be too high.", "These states are calculated without spin–orbit coupling, which would split Pt 5d."], "structure": {"cell": {"a": 4.116, "c": 10.894}, "sites": [["Y", "2a", 0, 0, 0], ["Pt", "2a", 0, 0, 0.374], ["Zn", "2a", 0, 0, 0.6022], ["Al", "4b", 0, 0.5, 0.2463]], "relaxed_in": "r²SCAN", "starting_structure": "a calculated one from the Open Quantum Materials Database"}, "values": {"filled_shells": {"Y 4d": {"electrons_per_atom": 2.1, "centre_eV": -2.3, "lower_mark_eV": -6.1, "upper_mark_eV": -0.3}, "Pt 5d": {"electrons_per_atom": 9.1, "centre_eV": -3.97, "lower_mark_eV": -5.2, "upper_mark_eV": -2.2}, "Zn 3d": {"electrons_per_atom": 9.9, "centre_eV": -7.52, "lower_mark_eV": -7.7, "upper_mark_eV": -7.2}, "Al 3p": {"electrons_per_atom": 2.5, "centre_eV": -3.46, "lower_mark_eV": -7.5, "upper_mark_eV": -0.5}}, "states_at_the_fermi_level_per_eV_per_atom": 0.43, "mean_states_per_eV_per_atom_in_ranges_from_the_fermi_level": {"−1.5 to 0 eV": 0.49, "−0.3 to 0 eV": 0.51, "0 to 0.3 eV": 0.42, "0 to 1.5 eV": 0.32}, "shares_at_the_fermi_level_percent": {"Y 4d": 36, "Al 3p": 34, "Pt 5d": 11, "Zn 3d": 1, "the rest": 18}, "states_at_the_fermi_level_per_eV_per_atom_of_its_element": {"Y 4d": 0.78, "Pt 5d": 0.23, "Zn 3d": 0.017, "Al 3p": 0.37}}, "ground_state": {"method": "r²SCAN", "program": "our DFT code", "energy_above_hull_meV_per_atom": 58, "magnetic_order": "none"}, "notes_on_the_results": {"notes": ["Within 1.5 eV of the Fermi level the density of states, per eV and atom and averaged over about 0.1 eV, is highest (0.59) at −0.30 eV. Within 1.5 eV of the Fermi level it is lowest (0.18) at +1.35 eV."]}, "run_times": {"this_property": ["Our DFT code, r²SCAN single point with density of states (5 atoms, 9×9×9 k-mesh, 17×17×17 k-mesh for the density of states): 45 s on 4 vCPUs (AMD EPYC)."]}}